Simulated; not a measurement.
{"formula": "Ca2AuBi", "space_group": "Fm-3m", "property": "phonon spectrum", "method": {"name": "harmonic phonons by finite displacements in r²SCAN+rVV10", "program": "The DFT code for the forces and phonopy 4.13 for the interpolation, with our own scripts for the force constants and sums", "known_error": "In our tests of r²SCAN on insulators without moments, the highest optical frequency at Γ, without any longitudinal shift, was typically 1.3% from the measured one (91 crystals) and the entropy at 298 K 1.2% (62), with nine in ten within about 6 and 4%, but one soft polar mode was 30% too low."}, "notes": ["The force constants are from frozen waves at 8 distinct wavevectors, on a superlattice that is at least 21 Å across.", "The sums over the modes are given whether or not the crystal survives to each temperature, and leave out anharmonicity and thermal expansion.", "An instability between the calculated wavevectors could be missed, as could a weak one to a uniform strain.", "The Debye temperature is that of a Debye spectrum with the same mean frequency, and can lie far from the usual one, which rests on the sound waves.", "The dispersion's lines are in the reciprocal axes of the conventional cell, and run from Γ up to the wave that doubles the primitive cell. A point with * is interpolated, which is least sure for the lowest branches, and can make a real mode imaginary. Without the LO–TO splitting, its longitudinal modes may be too low at ζ = 0, and any interpolated point is less sure.", "The vibrations are calculated without spin–orbit coupling, which can shift them with such heavy atoms.", "The remaining notes are on the crystal's structure and ground state.", "The ground state's two gaps alone don't show whether spin–orbit coupling has inverted the bands.", "Without spin–orbit coupling, the gap in r²SCAN+rVV10 of a compound of Pb, Bi or Po can be far wider than the real one, as it is in PbTe and Bi₂Te₃.", "With spin–orbit coupling a gap in r²SCAN+rVV10 is usually too narrow, unless the bands are inverted, so it needn't be nearer the real one than the gap without."], "caution": "Some of these results are doubtful; see the notes after them.", "structure": {"cell": {"a": 7.528}, "sites": [["Ca", "8c", 0.25, 0.25, 0.25], ["Au", "4a", 0, 0, 0], ["Bi", "4b", 0.5, 0.5, 0.5]], "relaxed_in": "r²SCAN+rVV10", "starting_structure": "a calculated one from the Open Quantum Materials Database"}, "values": {"has_imaginary_modes": false, "highest_frequency_cm-1": 225, "optical_frequencies_at_gamma_cm-1": [38, 38, 38, 136, 136, 136, 178, 178, 178], "frequencies_at_zone_boundary_cm-1": {"L": [28, 28, 34, 59, 59, 80, 143, 143, 150, 164, 169, 169], "X": [32, 32, 33, 41, 41, 79, 108, 120, 120, 183, 183, 225]}, "dispersion_cm-1": {"(ζ, 0, 0)": {"ζ = 0": [0, 0, 0, 38, 38, 38, 136, 136, 136, 178, 178, 178], "ζ = 1/4*": [16, 16, 28, 42, 42, 50, 130, 130, 163, 170, 180, 180], "ζ = 1/2": [27, 27, 30, 46, 46, 69, 124, 124, 149, 183, 183, 199], "ζ = 3/4*": [31, 31, 32, 44, 44, 78, 122, 122, 122, 183, 183, 218], "ζ = 1": [32, 32, 33, 41, 41, 79, 108, 120, 120, 183, 183, 225]}, "(ζ, ζ, 0)": {"ζ = 0": [0, 0, 0, 38, 38, 38, 136, 136, 136, 178, 178, 178], "ζ = 1/4*": [21, 24, 31, 46, 46, 58, 126, 149, 156, 170, 173, 182], "ζ = 1/2": [27, 30, 31, 50, 53, 77, 118, 151, 157, 163, 170, 184], "ζ = 3/4*": [31, 32, 32, 49, 61, 67, 113, 129, 134, 175, 178, 203], "ζ = 1": [32, 32, 33, 41, 41, 79, 108, 120, 120, 183, 183, 225]}, "(ζ, ζ, ζ)": {"ζ = 0": [0, 0, 0, 38, 38, 38, 136, 136, 136, 178, 178, 178], "ζ = 1/8*": [17, 17, 26, 42, 42, 46, 138, 138, 143, 176, 176, 178], "ζ = 1/4": [26, 26, 32, 50, 50, 64, 140, 140, 153, 174, 174, 174], "ζ = 3/8*": [28, 28, 34, 56, 56, 76, 141, 141, 155, 166, 171, 171], "ζ = 1/2": [28, 28, 34, 59, 59, 80, 143, 143, 150, 164, 169, 169]}}, "density_of_states": {"bin_width_cm-1": 20, "percent_of_modes": [0, 25, 17, 8, 0, 4, 12, 8, 16, 8, 2, 0]}, "mean_frequency_cm-1": 101, "mean_frequency_by_element_cm-1": {"Ca": 151, "Au": 32, "Bi": 70}, "debye_temperature_of_the_mean_frequency_K": 193, "widest_gap_cm-1": 28, "branch_groups": [{"branches": 6, "range_cm-1": [0, 80], "kinetic_energy_percent": {"Au": 50, "Bi": 44}}, {"branches": 6, "range_cm-1": [108, 225], "kinetic_energy_percent": {"Ca": 94}}], "zero_point_energy_meV_per_atom": 18.7, "vibrational_free_energy_meV_per_atom": {"50 K": 16, "100 K": 7, "200 K": -27, "298 K": -72, "600 K": -256, "1000 K": -559}, "vibrational_entropy_J_per_K_mol_atoms": {"50 K": 12.1, "100 K": 24.0, "200 K": 39.4, "298 K": 49.0, "600 K": 66.2, "1000 K": 78.9}, "isochoric_heat_capacity_J_per_K_mol_atoms": {"50 K": 13.8, "100 K": 20.3, "200 K": 23.6, "298 K": 24.3, "600 K": 24.8, "1000 K": 24.9}, "isochoric_specific_heat_at_298_K_J_per_g_K": 0.2, "mean_on_site_force_constant_N_per_m": {"Ca": 57, "Au": 13, "Bi": 76}, "rms_displacement_along_one_axis_at_298_K_Å": {"Ca": 0.117, "Au": 0.198, "Bi": 0.11}, "rms_displacement_along_one_axis_at_0_K_Å": {"Ca": 0.056, "Au": 0.053, "Bi": 0.037}}, "ground_state": {"method": "r²SCAN+rVV10", "program": "dft", "energy_above_hull_meV_per_atom": 41, "magnetic_order": "none"}, "notes_on_the_results": {"notes": ["No Born charges could be had, so the LO–TO splitting is left out near Γ, and the top of each band of modes may be too low. So may the highest frequency, and any gap between the bands may be too wide or not be real.", "The zone's boundary is listed only where a wave doubles the cell. The softest mode there has 99% of its kinetic energy on Au, and moves the atoms mostly across the wavevector. Au moves furthest.", "The remaining notes are on the crystal's structure and ground state.", "Another structure of this formula, one from our own calculations in space group P2_1/m, lies 31 meV per atom below the crystal."]}, "run_times": {"this_property": ["r²SCAN+rVV10 single point, 3 runs (4 atoms, 8×8×8 k-mesh): 7 to 29 s each on 4 vCPUs (AMD EPYC), summing to 63 s.", "r²SCAN+rVV10 single point, 16 runs: from 15 s (8 atoms, 256 k-points) to 40 s (16 atoms, 128 k-points) on 16 vCPUs (AMD EPYC), summing to 7.9 min.", "phonopy, phonon spectrum and thermal properties from given force constants (4 atoms): 2 s on 4 vCPUs (AMD EPYC).", "phonopy, phonon density of states from given force constants (4 atoms): 2 s on 4 vCPUs (AMD EPYC).", "phonopy, phonon dispersion from given force constants (4 atoms): 2 s on 4 vCPUs (AMD EPYC).", "Together these used 2.2 vCPU-hours."]}}